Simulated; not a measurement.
{"material": "amorphous Ca₀.₈Hf₀.₂O₁.₂ on GaN", "family": "amorphous insulators on GaN and silicon carbide", "design": {"channel": "GaN", "host": "Ca", "guest": "Hf", "share": 0.2, "nitrogen": 0}, "what": "one periodic stack of amorphous Ca₀.₈Hf₀.₂O₁.₂ and GaN(0001), with two interfaces", "formula": "Ca40Ga120Hf10H18N120O69", "method": "Quenched from the melt with the learned potential PET-MAD, and partly relaxed in r²SCAN with the channel's inner planes held. The barriers use this stack's line-up, HSE06 edges for the channel, and dielectric-dependent PBE0 edges for the vibrating glass. The channel is two mirrored halves, whose backs are capped with hydrogen and face each other across a gap.", "check_against_measurements": {"summary": "Barriers for holes were compared with 18 photoemission values from three groups, mostly of simple oxides on GaN. A change of insulator within one group's values was 0.63 eV off, against 1.03 eV for predicting no change, but among the metal oxides alone it was hardly better than predicting no change. Barriers for electrons failed the same check (1.6 eV off, no better than no change), and oxynitrides, the interface's own dipole and the other properties are unchecked.", "properties": {"barrier for holes": {"bar": "missed, with an error in a change of 0.63 eV, where 0.5 was allowed and predicting no change gives 1.03", "least_change_taken_as_resolved": "0.65 eV"}}, "failed": {"barrier for electrons": "an error in a change of 1.63 eV, against a bar of 0.50 and 1.60 for predicting no change"}}, "known_limit": "Against 12 measured cases on GaN and SiC, ten of this method's conduction edges were within about 0.8 eV, as often high as low. MgO's was about 3 eV too low, and that of an oxide of Al and Ti 1.5 eV too high. So a change in the barrier for electrons between insulators was no better than predicting none.", "caveats": ["By our own rule, a cell is partly crystallised if its cations' strongest Bragg peak is over half a perfect crystal's. Glassy ones have 0.15 to 0.4 of it, and some lie between.", "The hybrid's gaps of these glasses can miss those of real films by about 2 eV either way. Silica's is 9.9 eV against a measured 8.9 (Afanas'ev and Stesmans, 2000), and MgO's barriers on GaN are 2.3 eV for holes and 0.1 for electrons, against a measured 1.2 and 2.8 (Supardan and colleagues, 2019)."], "quench_ps": 13.8, "partly_crystallised": false, "strongest_bragg_peak_of_the_cations": 0.436, "barriers_ev": {"electrons": 1.262, "holes": 0.808}, "r2scan_gap_at_one_k_point_ev": 2.268, "largest_force_left_ev_angstrom": 0.246, "structure_from_learned_potential": {"lattice_angstrom": [[9.567, 5.524, 0.0], [-9.567, 5.524, 0.0], [0.0, 0.0, 48.365]], "sites_fractional": [["Ga", 0.002, 0.5105, 0.5817], ["Ga", 0.1684, 0.8368, 0.5718], ["Ga", 0.0086, 0.0034, 0.5812], ["Ga", 0.167, 0.3409, 0.581], ["Ga", 0.3396, 0.6707, 0.5717], ["Ga", 0.3391, 0.175, 0.5807], ["Ga", 0.5108, 0.5013, 0.5802], ["Ga", 0.6718, 0.836, 0.5824], ["Ga", 0.4926, 0.9937, 0.5808], ["Ga", 0.6703, 0.3293, 0.5812], ["Ga", 0.8358, 0.6698, 0.5819], ["Ga", 0.8378, 0.1653, 0.5808], ["N", 0.1715, 0.6703, 0.5655], ["N", 0.3338, 0.0057, 0.566], ["N", 0.1726, 0.1762, 0.5674], ["N", 0.3399, 0.5026, 0.5673], ["N", 0.506, 0.8365, 0.566], ["N", 0.5063, 0.3346, 0.5664], ["N", 0.6704, 0.6706, 0.567], ["N", 0.8395, 0.9998, 0.5673], ["N", 0.6653, 0.1594, 0.5677], ["N", 0.8332, 0.5014, 0.5676], ["N", 0.0015, 0.8344, 0.5659], ["N", 0.0008, 0.3408, 0.5676], ["Ga", 0.165, 0.6649, 0.5244], ["Ga", 0.3357, 0.0032, 0.5254], ["Ga", 0.1672, 0.1675, 0.527], ["Ga", 0.3342, 0.4974, 0.5258], ["Ga", 0.504, 0.8364, 0.5255], ["Ga", 0.5014, 0.3335, 0.5265], ["Ga", 0.6673, 0.6676, 0.527], ["Ga", 0.8341, 0.9999, 0.5271], ["Ga", 0.6673, 0.1664, 0.5272], ["Ga", 0.8325, 0.5001, 0.5272], ["Ga", 0.9972, 0.8334, 0.5256], ["Ga", 0.9995, 0.3338, 0.5271], ["N", 0.0, 0.5, 0.5132], ["N", 0.1667, 0.8333, 0.5132], ["N", 0.0, 0.0, 0.5132], ["N", 0.1667, 0.3333, 0.5132], ["N", 0.3333, 0.6667, 0.5132], ["N", 0.3333, 0.1667, 0.5132], ["N", 0.5, 0.5, 0.5132], ["N", 0.6667, 0.8333, 0.5132], ["N", 0.5, 0.0, 0.5132], ["N", 0.6667, 0.3333, 0.5132], ["N", 0.8333, 0.6667, 0.5132], ["N", 0.8333, 0.1667, 0.5132], ["Ga", 0.0, 0.5, 0.4727], ["Ga", 0.1667, 0.8333, 0.4727], ["Ga", 0.0, 0.0, 0.4727], ["Ga", 0.1667, 0.3333, 0.4727], ["Ga", 0.3333, 0.6667, 0.4727], ["Ga", 0.3333, 0.1667, 0.4727], ["Ga", 0.5, 0.5, 0.4727], ["Ga", 0.6667, 0.8333, 0.4727], ["Ga", 0.5, 0.0, 0.4727], ["Ga", 0.6667, 0.3333, 0.4727], ["Ga", 0.8333, 0.6667, 0.4727], ["Ga", 0.8333, 0.1667, 0.4727], ["N", 0.1667, 0.6667, 0.4595], ["N", 0.3333, 1.0, 0.4595], ["N", 0.1667, 0.1667, 0.4595], ["N", 0.3333, 0.5, 0.4595], ["N", 0.5, 0.8333, 0.4595], ["N", 0.5, 0.3333, 0.4595], ["N", 0.6667, 0.6667, 0.4595], ["N", 0.8333, 1.0, 0.4595], ["N", 0.6667, 0.1667, 0.4595], ["N", 0.8333, 0.5, 0.4595], ["N", 0.0, 0.8333, 0.4595], ["N", 1.0, 0.3333, 0.4595], ["Ga", 0.1667, 0.6667, 0.419], ["Ga", 0.3333, 1.0, 0.419], ["Ga", 0.1667, 0.1667, 0.419], ["Ga", 0.3333, 0.5, 0.419], ["Ga", 0.5, 0.8333, 0.419], ["Ga", 0.5, 0.3333, 0.419], ["Ga", 0.6667, 0.6667, 0.419], ["Ga", 0.8333, 1.0, 0.419], ["Ga", 0.6667, 0.1667, 0.419], ["Ga", 0.8333, 0.5, 0.419], ["Ga", 0.0, 0.8333, 0.419], ["Ga", 1.0, 0.3333, 0.419], ["N", 0.0, 0.5, 0.4058], ["N", 0.1667, 0.8333, 0.4058], ["N", 0.0, 0.0, 0.4058], ["N", 0.1667, 0.3333, 0.4058], ["N", 0.3333, 0.6667, 0.4058], ["N", 0.3333, 0.1667, 0.4058], ["N", 0.5, 0.5, 0.4058], ["N", 0.6667, 0.8333, 0.4058], ["N", 0.5, 0.0, 0.4058], ["N", 0.6667, 0.3333, 0.4058], ["N", 0.8333, 0.6667, 0.4058], ["N", 0.8333, 0.1667, 0.4058], ["Ga", 0.0, 0.5, 0.3653], ["Ga", 0.1667, 0.8333, 0.3653], ["Ga", 0.0, 0.0, 0.3653], ["Ga", 0.1667, 0.3333, 0.3653], ["Ga", 0.3333, 0.6667, 0.3653], ["Ga", 0.3333, 0.1667, 0.3653], ["Ga", 0.5, 0.5, 0.3653], ["Ga", 0.6667, 0.8333, 0.3653], ["Ga", 0.5, 0.0, 0.3653], ["Ga", 0.6667, 0.3333, 0.3653], ["Ga", 0.8333, 0.6667, 0.3653], ["Ga", 0.8333, 0.1667, 0.3653], ["N", 0.1667, 0.6667, 0.3521], ["N", 0.3333, 1.0, 0.3521], ["N", 0.1667, 0.1667, 0.3521], ["N", 0.3333, 0.5, 0.3521], ["N", 0.5, 0.8333, 0.3521], ["N", 0.5, 0.3333, 0.3521], ["N", 0.6667, 0.6667, 0.3521], ["N", 0.8333, 1.0, 0.3521], ["N", 0.6667, 0.1667, 0.3521], ["N", 0.8333, 0.5, 0.3521], ["N", 0.0, 0.8333, 0.3521], ["N", 1.0, 0.3333, 0.3521], ["H", 0.3333, 1.0, 0.331], ["H", 0.1667, 0.1667, 0.331], ["H", 0.3333, 0.5, 0.331], ["H", 0.5, 0.8333, 0.331], ["H", 0.6667, 0.6667, 0.331], ["H", 0.6667, 0.1667, 0.331], ["H", 0.8333, 0.5, 0.331], ["H", 0.0, 0.8333, 0.331], ["H", 1.0, 0.3333, 0.331], ["Ga", 0.0108, 0.5063, 0.0001], ["Ga", 0.1683, 0.8497, 0.9966], ["Ga", 0.9972, 0.9945, 0.0069], ["Ga", 0.1576, 0.3211, 0.9984], ["Ga", 0.3428, 0.6709, 0.9982], ["Ga", 0.3493, 0.1823, 0.0013], ["Ga", 0.4843, 0.475, 0.0021], ["Ga", 0.6752, 0.8286, 0.0001], ["Ga", 0.5038, 0.9956, 0.9985], ["Ga", 0.6751, 0.3315, 0.9998], ["Ga", 0.824, 0.652, 0.9977], ["Ga", 0.8317, 0.1631, 0.0007], ["N", 0.1767, 0.6805, 0.0113], ["N", 0.3389, 0.0069, 0.012], ["N", 0.1686, 0.1618, 0.0131], ["N", 0.3248, 0.4916, 0.012], ["N", 0.5086, 0.832, 0.0132], ["N", 0.5147, 0.3325, 0.0168], ["N", 0.6572, 0.6499, 0.0123], ["N", 0.8353, 0.9996, 0.0153], ["N", 0.6662, 0.1625, 0.0135], ["N", 0.8405, 0.4987, 0.0134], ["N", 0.9917, 0.8236, 0.0123], ["N", 0.0, 0.3323, 0.0131], ["Ga", 0.1687, 0.6693, 0.0524], ["Ga", 0.3346, 0.0006, 0.0528], ["Ga", 0.1684, 0.168, 0.0544], ["Ga", 0.3319, 0.4997, 0.0531], ["Ga", 0.501, 0.8334, 0.0532], ["Ga", 0.5025, 0.3335, 0.0555], ["Ga", 0.6659, 0.6642, 0.0531], ["Ga", 0.8319, 0.0001, 0.0551], ["Ga", 0.6658, 0.1661, 0.0534], ["Ga", 0.8339, 0.4994, 0.0534], ["Ga", 0.9991, 0.8294, 0.0538], ["Ga", 0.9999, 0.3334, 0.0534], ["N", 0.0, 0.5, 0.0669], ["N", 0.1667, 0.8333, 0.0669], ["N", 0.0, 0.0, 0.0669], ["N", 0.1667, 0.3333, 0.0669], ["N", 0.3333, 0.6667, 0.0669], ["N", 0.3333, 0.1667, 0.0669], ["N", 0.5, 0.5, 0.0669], ["N", 0.6667, 0.8333, 0.0669], ["N", 0.5, 0.0, 0.0669], ["N", 0.6667, 0.3333, 0.0669], ["N", 0.8333, 0.6667, 0.0669], ["N", 0.8333, 0.1667, 0.0669], ["Ga", 0.0, 0.5, 0.1074], ["Ga", 0.1667, 0.8333, 0.1074], ["Ga", 0.0, 0.0, 0.1074], ["Ga", 0.1667, 0.3333, 0.1074], ["Ga", 0.3333, 0.6667, 0.1074], ["Ga", 0.3333, 0.1667, 0.1074], ["Ga", 0.5, 0.5, 0.1074], ["Ga", 0.6667, 0.8333, 0.1074], ["Ga", 0.5, 0.0, 0.1074], ["Ga", 0.6667, 0.3333, 0.1074], ["Ga", 0.8333, 0.6667, 0.1074], ["Ga", 0.8333, 0.1667, 0.1074], ["N", 0.1667, 0.6667, 0.1206], ["N", 0.3333, 1.0, 0.1206], ["N", 0.1667, 0.1667, 0.1206], ["N", 0.3333, 0.5, 0.1206], ["N", 0.5, 0.8333, 0.1206], ["N", 0.5, 0.3333, 0.1206], ["N", 0.6667, 0.6667, 0.1206], ["N", 0.8333, 1.0, 0.1206], ["N", 0.6667, 0.1667, 0.1206], ["N", 0.8333, 0.5, 0.1206], ["N", 0.0, 0.8333, 0.1206], ["N", 1.0, 0.3333, 0.1206], ["Ga", 0.1667, 0.6667, 0.1611], ["Ga", 0.3333, 1.0, 0.1611], ["Ga", 0.1667, 0.1667, 0.1611], ["Ga", 0.3333, 0.5, 0.1611], ["Ga", 0.5, 0.8333, 0.1611], ["Ga", 0.5, 0.3333, 0.1611], ["Ga", 0.6667, 0.6667, 0.1611], ["Ga", 0.8333, 1.0, 0.1611], ["Ga", 0.6667, 0.1667, 0.1611], ["Ga", 0.8333, 0.5, 0.1611], ["Ga", 0.0, 0.8333, 0.1611], ["Ga", 1.0, 0.3333, 0.1611], ["N", 0.0, 0.5, 0.1743], ["N", 0.1667, 0.8333, 0.1743], ["N", 0.0, 0.0, 0.1743], ["N", 0.1667, 0.3333, 0.1743], ["N", 0.3333, 0.6667, 0.1743], ["N", 0.3333, 0.1667, 0.1743], ["N", 0.5, 0.5, 0.1743], ["N", 0.6667, 0.8333, 0.1743], ["N", 0.5, 0.0, 0.1743], ["N", 0.6667, 0.3333, 0.1743], ["N", 0.8333, 0.6667, 0.1743], ["N", 0.8333, 0.1667, 0.1743], ["Ga", 0.0, 0.5, 0.2148], ["Ga", 0.1667, 0.8333, 0.2148], ["Ga", 0.0, 0.0, 0.2148], ["Ga", 0.1667, 0.3333, 0.2148], ["Ga", 0.3333, 0.6667, 0.2148], ["Ga", 0.3333, 0.1667, 0.2148], ["Ga", 0.5, 0.5, 0.2148], ["Ga", 0.6667, 0.8333, 0.2148], ["Ga", 0.5, 0.0, 0.2148], ["Ga", 0.6667, 0.3333, 0.2148], ["Ga", 0.8333, 0.6667, 0.2148], ["Ga", 0.8333, 0.1667, 0.2148], ["N", 0.1667, 0.6667, 0.228], ["N", 0.3333, 1.0, 0.228], ["N", 0.1667, 0.1667, 0.228], ["N", 0.3333, 0.5, 0.228], ["N", 0.5, 0.8333, 0.228], ["N", 0.5, 0.3333, 0.228], ["N", 0.6667, 0.6667, 0.228], ["N", 0.8333, 1.0, 0.228], ["N", 0.6667, 0.1667, 0.228], ["N", 0.8333, 0.5, 0.228], ["N", 0.0, 0.8333, 0.228], ["N", 1.0, 0.3333, 0.228], ["H", 0.3333, 1.0, 0.2491], ["H", 0.1667, 0.1667, 0.2491], ["H", 0.3333, 0.5, 0.2491], ["H", 0.5, 0.8333, 0.2491], ["H", 0.6667, 0.6667, 0.2491], ["H", 0.6667, 0.1667, 0.2491], ["H", 0.8333, 0.5, 0.2491], ["H", 0.0, 0.8333, 0.2491], ["H", 1.0, 0.3333, 0.2491], ["O", 0.0312, 0.418, 0.6822], ["O", 0.2413, 0.0065, 0.7954], ["O", 0.3933, 0.3222, 0.971], ["O", 0.4969, 0.6575, 0.677], ["O", 0.6038, 0.6639, 0.7944], ["O", 0.3773, 0.3587, 0.6651], ["O", 0.2871, 0.1896, 0.8539], ["O", 0.7398, 0.8328, 0.9656], ["O", 0.3782, 0.7335, 0.9022], ["Ca", 0.6387, 0.152, 0.9345], ["Ca", 0.5733, 0.4482, 0.9383], ["O", 0.6603, 0.8392, 0.6198], ["Ca", 0.0841, 0.0553, 0.8265], ["O", 0.8085, 0.1278, 0.964], ["O", 0.4312, 0.8581, 0.7937], ["Ca", 0.204, 0.4877, 0.9403], ["O", 0.0283, 0.5616, 0.618], ["Ca", 0.204, 0.7847, 0.8084], ["Ca", 0.8636, 0.9825, 0.6427], ["O", 0.6571, 0.7083, 0.7356], ["O", 0.8404, 0.8235, 0.679], ["O", 0.8348, 0.2246, 0.7295], ["Ca", 0.5566, 0.8099, 0.7615], ["Ca", 0.1902, 0.2058, 0.6392], ["Ca", 0.9837, 0.3687, 0.6383], ["O", 0.1638, 0.9174, 0.9611], ["O", 0.4925, 0.1626, 0.6692], ["O", 0.1027, 0.102, 0.6804], ["O", 0.1389, 0.8507, 0.675], ["Ca", 0.1568, 0.5893, 0.8771], ["O", 0.75, 0.0087, 0.7787], ["Ca", 0.5171, 0.6213, 0.88], ["O", 0.7049, 0.4911, 0.6649], ["Hf", 0.9176, 0.1557, 0.7614], ["Ca", 0.3411, 0.1975, 0.6985], ["O", 0.9636, 0.3551, 0.7775], ["O", 0.6623, 0.3008, 0.6188], ["O", 0.2814, 0.7863, 0.8512], ["Ca", 0.6269, 0.0315, 0.8143], ["O", 0.1132, 0.2734, 0.9608], ["O", 0.2049, 0.5639, 0.8015], ["O", 0.5403, 0.0931, 0.8524], ["Ca", 0.0572, 0.3581, 0.8218], ["O", 0.8509, 0.7027, 0.6182], ["O", 0.2911, 0.4827, 0.8574], ["Ca", 0.2472, 0.8167, 0.7137], ["O", 0.4102, 0.3284, 0.7834], ["O", 0.6803, 0.3377, 0.9617], ["O", 0.4887, 0.9254, 0.7266], ["Ca", 0.6786, 0.6753, 0.6448], ["O", 0.4639, 0.3954, 0.7239], ["Ca", 0.4721, 0.2171, 0.8831], ["O", 0.8188, 0.6146, 0.9597], ["O", 0.8727, 0.3148, 0.9225], ["Ca", 0.3705, 0.5424, 0.6407], ["O", 0.034, 0.5173, 0.9621], ["Ca", 0.414, 0.6707, 0.8208], ["Ca", 0.4255, 0.0226, 0.7654], ["Ca", 0.4272, 0.1936, 0.817], ["O", 0.3625, 0.3278, 0.9066], ["O", 0.3606, 0.1842, 0.6187], ["Hf", 0.938, 0.1728, 0.9328], ["O", 0.4955, 0.9734, 0.9611], ["Ca", 0.3009, 0.8439, 0.9372], ["Hf", 0.5374, 0.3383, 0.6445], ["Ca", 0.6366, 0.1244, 0.7053], ["O", 0.8778, 0.6488, 0.8016], ["O", 0.3692, 0.6736, 0.9608], ["O", 0.654, 0.556, 0.8514], ["O", 0.0591, 0.1761, 0.7912], ["Ca", 0.3486, 0.495, 0.7072], ["O", 0.3831, 0.5649, 0.7545], ["Ca", 0.857, 0.748, 0.7579], ["Hf", 0.5258, 0.4937, 0.7612], ["Ca", 0.2222, 0.1535, 0.9414], ["O", 0.5751, 0.8328, 0.8549], ["O", 0.9922, 0.6176, 0.9074], ["O", 0.5969, 0.1903, 0.7911], ["Hf", 0.1785, 0.4872, 0.7629], ["Hf", 0.4504, 0.9025, 0.8733], ["Ca", 0.8721, 0.2545, 0.8778], ["O", 0.0457, 0.0115, 0.6177], ["Ca", 0.7843, 0.4038, 0.786], ["O", 0.9517, 0.4423, 0.852], ["Ca", 0.8157, 0.9253, 0.8801], ["O", 0.8492, 0.1598, 0.6185], ["O", 0.1771, 0.3776, 0.6185], ["Ca", 0.6554, 0.8446, 0.6996], ["O", 0.1335, 0.3162, 0.7381], ["Ca", 0.7009, 0.5744, 0.7072], ["O", 0.7478, 0.057, 0.676], ["O", 0.4368, 0.9455, 0.6166], ["Ca", 0.2932, 0.9817, 0.6415], ["Ca", 0.2062, 0.1528, 0.7619], ["O", 0.5192, 0.4911, 0.6183], ["O", 0.8825, 0.8672, 0.8401], ["Ca", 0.8898, 0.8165, 0.9378], ["Ca", 0.9526, 0.6549, 0.6508], ["O", 0.0967, 0.3358, 0.9045], ["Hf", 0.2138, 0.2989, 0.8759], ["O", 0.022, 0.1886, 0.8555], ["O", 0.6945, 0.733, 0.9084], ["Ca", 0.8271, 0.536, 0.8733], ["O", 0.9601, 0.0092, 0.7347], ["O", 0.428, 0.0177, 0.9053], ["O", 0.6859, 0.3933, 0.9065], ["O", 0.9492, 0.7133, 0.7186], ["O", 0.1545, 0.611, 0.7381], ["Ca", 0.6385, 0.0855, 0.6379], ["Ca", 0.9806, 0.2035, 0.6994], ["Hf", 0.7516, 0.6912, 0.8221], ["Hf", 0.0246, 0.9139, 0.7017], ["O", 0.0064, 0.0417, 0.9199], ["O", 0.7574, 0.053, 0.9072], ["Ca", 0.5844, 0.8303, 0.9372], ["Ca", 0.9485, 0.4712, 0.719], ["O", 0.7144, 0.5023, 0.7537], ["Hf", 0.8736, 0.4834, 0.9371], ["O", 0.2303, 0.0071, 0.7268]]}, "structure_after_r2scan": {"lattice_angstrom": [[9.567, 5.524, 0.0], [-9.567, 5.524, 0.0], [0.0, 0.0, 48.365]], "sites_fractional": [["Ga", 0.9998, 0.5112, 0.5821], ["Ga", 0.167, 0.8367, 0.5728], ["Ga", 0.0044, 0.0021, 0.5812], ["Ga", 0.1647, 0.3408, 0.581], ["Ga", 0.3379, 0.6711, 0.5725], ["Ga", 0.3371, 0.1734, 0.5809], ["Ga", 0.508, 0.5011, 0.5804], ["Ga", 0.6698, 0.8374, 0.5822], ["Ga", 0.4901, 0.9933, 0.5809], ["Ga", 0.6678, 0.3298, 0.5815], ["Ga", 0.8328, 0.6691, 0.5814], ["Ga", 0.836, 0.167, 0.5813], ["N", 0.1695, 0.6699, 0.5658], ["N", 0.332, 0.0052, 0.5659], ["N", 0.1703, 0.1753, 0.5676], ["N", 0.3376, 0.5027, 0.5673], ["N", 0.5038, 0.8366, 0.566], ["N", 0.5042, 0.3345, 0.5667], ["N", 0.6675, 0.6708, 0.567], ["N", 0.8373, 0.0017, 0.5673], ["N", 0.6635, 0.1601, 0.5679], ["N", 0.8313, 0.501, 0.5675], ["N", 1.0, 0.8341, 0.566], ["N", 0.9989, 0.3415, 0.5677], ["Ga", 0.1649, 0.6651, 0.5248], ["Ga", 0.3353, 0.003, 0.5256], ["Ga", 0.1671, 0.1676, 0.5273], ["Ga", 0.3341, 0.4977, 0.5261], ["Ga", 0.5036, 0.8362, 0.5257], ["Ga", 0.5012, 0.3335, 0.5268], ["Ga", 0.6669, 0.6677, 0.5271], ["Ga", 0.8338, 0.0004, 0.5273], ["Ga", 0.667, 0.1663, 0.5274], ["Ga", 0.8322, 0.4998, 0.5273], ["Ga", 0.9973, 0.8334, 0.5258], ["Ga", 0.9991, 0.3339, 0.5273], ["N", 0.0, 0.5, 0.5132], ["N", 0.1667, 0.8333, 0.5132], ["N", 0.0, 0.0, 0.5132], ["N", 0.1667, 0.3333, 0.5132], ["N", 0.3333, 0.6667, 0.5132], ["N", 0.3333, 0.1667, 0.5132], ["N", 0.5, 0.5, 0.5132], ["N", 0.6667, 0.8333, 0.5132], ["N", 0.5, 0.0, 0.5132], ["N", 0.6667, 0.3333, 0.5132], ["N", 0.8333, 0.6667, 0.5132], ["N", 0.8333, 0.1667, 0.5132], ["Ga", 0.0, 0.5, 0.4727], ["Ga", 0.1667, 0.8333, 0.4727], ["Ga", 0.0, 0.0, 0.4727], ["Ga", 0.1667, 0.3333, 0.4727], ["Ga", 0.3333, 0.6667, 0.4727], ["Ga", 0.3333, 0.1667, 0.4727], ["Ga", 0.5, 0.5, 0.4727], ["Ga", 0.6667, 0.8333, 0.4727], ["Ga", 0.5, 0.0, 0.4727], ["Ga", 0.6667, 0.3333, 0.4727], ["Ga", 0.8333, 0.6667, 0.4727], ["Ga", 0.8333, 0.1667, 0.4727], ["N", 0.1667, 0.6667, 0.4595], ["N", 0.3333, 1.0, 0.4595], ["N", 0.1667, 0.1667, 0.4595], ["N", 0.3333, 0.5, 0.4595], ["N", 0.5, 0.8333, 0.4595], ["N", 0.5, 0.3333, 0.4595], ["N", 0.6667, 0.6667, 0.4595], ["N", 0.8333, 1.0, 0.4595], ["N", 0.6667, 0.1667, 0.4595], ["N", 0.8333, 0.5, 0.4595], ["N", 0.0, 0.8333, 0.4595], ["N", 1.0, 0.3333, 0.4595], ["Ga", 0.1667, 0.6667, 0.419], ["Ga", 0.3333, 1.0, 0.419], ["Ga", 0.1667, 0.1667, 0.419], ["Ga", 0.3333, 0.5, 0.419], ["Ga", 0.5, 0.8333, 0.419], ["Ga", 0.5, 0.3333, 0.419], ["Ga", 0.6667, 0.6667, 0.419], ["Ga", 0.8333, 1.0, 0.419], ["Ga", 0.6667, 0.1667, 0.419], ["Ga", 0.8333, 0.5, 0.419], ["Ga", 0.0, 0.8333, 0.419], ["Ga", 1.0, 0.3333, 0.419], ["N", 0.0, 0.5, 0.4058], ["N", 0.1667, 0.8333, 0.4058], ["N", 0.0, 0.0, 0.4058], ["N", 0.1667, 0.3333, 0.4058], ["N", 0.3333, 0.6667, 0.4058], ["N", 0.3333, 0.1667, 0.4058], ["N", 0.5, 0.5, 0.4058], ["N", 0.6667, 0.8333, 0.4058], ["N", 0.5, 0.0, 0.4058], ["N", 0.6667, 0.3333, 0.4058], ["N", 0.8333, 0.6667, 0.4058], ["N", 0.8333, 0.1667, 0.4058], ["Ga", 0.0, 0.5, 0.3653], ["Ga", 0.1667, 0.8333, 0.3653], ["Ga", 0.0, 0.0, 0.3653], ["Ga", 0.1667, 0.3333, 0.3653], ["Ga", 0.3333, 0.6667, 0.3653], ["Ga", 0.3333, 0.1667, 0.3653], ["Ga", 0.5, 0.5, 0.3653], ["Ga", 0.6667, 0.8333, 0.3653], ["Ga", 0.5, 0.0, 0.3653], ["Ga", 0.6667, 0.3333, 0.3653], ["Ga", 0.8333, 0.6667, 0.3653], ["Ga", 0.8333, 0.1667, 0.3653], ["N", 0.1667, 0.6667, 0.3521], ["N", 0.3333, 1.0, 0.3521], ["N", 0.1667, 0.1667, 0.3521], ["N", 0.3333, 0.5, 0.3521], ["N", 0.5, 0.8333, 0.3521], ["N", 0.5, 0.3333, 0.3521], ["N", 0.6667, 0.6667, 0.3521], ["N", 0.8333, 1.0, 0.3521], ["N", 0.6667, 0.1667, 0.3521], ["N", 0.8333, 0.5, 0.3521], ["N", 0.0, 0.8333, 0.3521], ["N", 1.0, 0.3333, 0.3521], ["H", 0.3333, 1.0, 0.331], ["H", 0.1667, 0.1667, 0.331], ["H", 0.3333, 0.5, 0.331], ["H", 0.5, 0.8333, 0.331], ["H", 0.6667, 0.6667, 0.331], ["H", 0.6667, 0.1667, 0.331], ["H", 0.8333, 0.5, 0.331], ["H", 0.0, 0.8333, 0.331], ["H", 1.0, 0.3333, 0.331], ["Ga", 0.0113, 0.5065, 1.0], ["Ga", 0.1643, 0.8508, 0.9977], ["Ga", 0.9955, 0.9943, 0.006], ["Ga", 0.1527, 0.3189, 0.9979], ["Ga", 0.3415, 0.669, 0.9987], ["Ga", 0.3452, 0.1821, 0.0007], ["Ga", 0.483, 0.477, 0.0018], ["Ga", 0.6739, 0.83, 0.9995], ["Ga", 0.4994, 0.9942, 0.9989], ["Ga", 0.6716, 0.3325, 0.9998], ["Ga", 0.8236, 0.6541, 0.9983], ["Ga", 0.829, 0.1643, 0.0004], ["N", 0.1755, 0.6807, 0.0113], ["N", 0.3363, 0.0077, 0.0124], ["N", 0.1662, 0.1618, 0.0131], ["N", 0.3218, 0.4892, 0.0122], ["N", 0.5072, 0.8319, 0.0134], ["N", 0.511, 0.3332, 0.0163], ["N", 0.6562, 0.6519, 0.0122], ["N", 0.834, 0.001, 0.0148], ["N", 0.6627, 0.163, 0.0134], ["N", 0.8398, 0.4986, 0.0131], ["N", 0.9892, 0.8243, 0.0133], ["N", 0.9979, 0.3329, 0.0131], ["Ga", 0.1685, 0.6694, 0.0524], ["Ga", 0.3344, 0.0011, 0.0528], ["Ga", 0.1679, 0.1677, 0.0541], ["Ga", 0.3313, 0.499, 0.0531], ["Ga", 0.5012, 0.8335, 0.0532], ["Ga", 0.5022, 0.3335, 0.0552], ["Ga", 0.6654, 0.6645, 0.0529], ["Ga", 0.8319, 0.0003, 0.0546], ["Ga", 0.6653, 0.1662, 0.0533], ["Ga", 0.834, 0.4994, 0.0532], ["Ga", 0.9987, 0.8301, 0.054], ["Ga", 0.9997, 0.3335, 0.0533], ["N", 0.0, 0.5, 0.0669], ["N", 0.1667, 0.8333, 0.0669], ["N", 0.0, 0.0, 0.0669], ["N", 0.1667, 0.3333, 0.0669], ["N", 0.3333, 0.6667, 0.0669], ["N", 0.3333, 0.1667, 0.0669], ["N", 0.5, 0.5, 0.0669], ["N", 0.6667, 0.8333, 0.0669], ["N", 0.5, 0.0, 0.0669], ["N", 0.6667, 0.3333, 0.0669], ["N", 0.8333, 0.6667, 0.0669], ["N", 0.8333, 0.1667, 0.0669], ["Ga", 0.0, 0.5, 0.1074], ["Ga", 0.1667, 0.8333, 0.1074], ["Ga", 0.0, 0.0, 0.1074], ["Ga", 0.1667, 0.3333, 0.1074], ["Ga", 0.3333, 0.6667, 0.1074], ["Ga", 0.3333, 0.1667, 0.1074], ["Ga", 0.5, 0.5, 0.1074], ["Ga", 0.6667, 0.8333, 0.1074], ["Ga", 0.5, 0.0, 0.1074], ["Ga", 0.6667, 0.3333, 0.1074], ["Ga", 0.8333, 0.6667, 0.1074], ["Ga", 0.8333, 0.1667, 0.1074], ["N", 0.1667, 0.6667, 0.1206], ["N", 0.3333, 1.0, 0.1206], ["N", 0.1667, 0.1667, 0.1206], ["N", 0.3333, 0.5, 0.1206], ["N", 0.5, 0.8333, 0.1206], ["N", 0.5, 0.3333, 0.1206], ["N", 0.6667, 0.6667, 0.1206], ["N", 0.8333, 1.0, 0.1206], ["N", 0.6667, 0.1667, 0.1206], ["N", 0.8333, 0.5, 0.1206], ["N", 0.0, 0.8333, 0.1206], ["N", 1.0, 0.3333, 0.1206], ["Ga", 0.1667, 0.6667, 0.1611], ["Ga", 0.3333, 1.0, 0.1611], ["Ga", 0.1667, 0.1667, 0.1611], ["Ga", 0.3333, 0.5, 0.1611], ["Ga", 0.5, 0.8333, 0.1611], ["Ga", 0.5, 0.3333, 0.1611], ["Ga", 0.6667, 0.6667, 0.1611], ["Ga", 0.8333, 1.0, 0.1611], ["Ga", 0.6667, 0.1667, 0.1611], ["Ga", 0.8333, 0.5, 0.1611], ["Ga", 0.0, 0.8333, 0.1611], ["Ga", 1.0, 0.3333, 0.1611], ["N", 0.0, 0.5, 0.1743], ["N", 0.1667, 0.8333, 0.1743], ["N", 0.0, 0.0, 0.1743], ["N", 0.1667, 0.3333, 0.1743], ["N", 0.3333, 0.6667, 0.1743], ["N", 0.3333, 0.1667, 0.1743], ["N", 0.5, 0.5, 0.1743], ["N", 0.6667, 0.8333, 0.1743], ["N", 0.5, 0.0, 0.1743], ["N", 0.6667, 0.3333, 0.1743], ["N", 0.8333, 0.6667, 0.1743], ["N", 0.8333, 0.1667, 0.1743], ["Ga", 0.0, 0.5, 0.2148], ["Ga", 0.1667, 0.8333, 0.2148], ["Ga", 0.0, 0.0, 0.2148], ["Ga", 0.1667, 0.3333, 0.2148], ["Ga", 0.3333, 0.6667, 0.2148], ["Ga", 0.3333, 0.1667, 0.2148], ["Ga", 0.5, 0.5, 0.2148], ["Ga", 0.6667, 0.8333, 0.2148], ["Ga", 0.5, 0.0, 0.2148], ["Ga", 0.6667, 0.3333, 0.2148], ["Ga", 0.8333, 0.6667, 0.2148], ["Ga", 0.8333, 0.1667, 0.2148], ["N", 0.1667, 0.6667, 0.228], ["N", 0.3333, 1.0, 0.228], ["N", 0.1667, 0.1667, 0.228], ["N", 0.3333, 0.5, 0.228], ["N", 0.5, 0.8333, 0.228], ["N", 0.5, 0.3333, 0.228], ["N", 0.6667, 0.6667, 0.228], ["N", 0.8333, 1.0, 0.228], ["N", 0.6667, 0.1667, 0.228], ["N", 0.8333, 0.5, 0.228], ["N", 0.0, 0.8333, 0.228], ["N", 1.0, 0.3333, 0.228], ["H", 0.3333, 1.0, 0.2491], ["H", 0.1667, 0.1667, 0.2491], ["H", 0.3333, 0.5, 0.2491], ["H", 0.5, 0.8333, 0.2491], ["H", 0.6667, 0.6667, 0.2491], ["H", 0.6667, 0.1667, 0.2491], ["H", 0.8333, 0.5, 0.2491], ["H", 0.0, 0.8333, 0.2491], ["H", 1.0, 0.3333, 0.2491], ["O", 0.0405, 0.4324, 0.6836], ["O", 0.1898, 0.0099, 0.7973], ["O", 0.3843, 0.3171, 0.9701], ["O", 0.4794, 0.6471, 0.6789], ["O", 0.5409, 0.6538, 0.7949], ["O", 0.3709, 0.3521, 0.6638], ["O", 0.2375, 0.1724, 0.8559], ["O", 0.7363, 0.8392, 0.9646], ["O", 0.3464, 0.7101, 0.9047], ["Ca", 0.6131, 0.1488, 0.9354], ["Ca", 0.5511, 0.4378, 0.9351], ["O", 0.6584, 0.8459, 0.6195], ["Ca", 0.0269, 0.0394, 0.827], ["O", 0.801, 0.1427, 0.9638], ["O", 0.3747, 0.8572, 0.7954], ["Ca", 0.2289, 0.4768, 0.9385], ["O", 0.024, 0.5645, 0.6184], ["Ca", 0.1606, 0.787, 0.8124], ["Ca", 0.8575, 0.9935, 0.6437], ["O", 0.5959, 0.7008, 0.7363], ["O", 0.814, 0.8278, 0.6773], ["O", 0.7917, 0.2458, 0.7288], ["Ca", 0.4923, 0.8095, 0.7612], ["Ca", 0.1798, 0.1989, 0.6385], ["Ca", 0.9866, 0.376, 0.6393], ["O", 0.1538, 0.9179, 0.9627], ["O", 0.4772, 0.1615, 0.6697], ["O", 0.068, 0.1113, 0.6794], ["O", 0.118, 0.8612, 0.6751], ["Ca", 0.0979, 0.5595, 0.8807], ["O", 0.6795, 0.0145, 0.7756], ["Ca", 0.4696, 0.5894, 0.8807], ["O", 0.6913, 0.4881, 0.6671], ["Hf", 0.8597, 0.1609, 0.7627], ["Ca", 0.302, 0.2006, 0.699], ["O", 0.9007, 0.3439, 0.7817], ["O", 0.6577, 0.3027, 0.619], ["O", 0.2439, 0.7683, 0.8538], ["Ca", 0.5715, 0.033, 0.8141], ["O", 0.1008, 0.2664, 0.9609], ["O", 0.1427, 0.5621, 0.8037], ["O", 0.5368, 0.0747, 0.8588], ["Ca", 0.0004, 0.3506, 0.8256], ["O", 0.8394, 0.695, 0.6178], ["O", 0.2326, 0.4589, 0.8563], ["Ca", 0.1874, 0.8158, 0.7174], ["O", 0.3389, 0.3342, 0.7831], ["O", 0.6727, 0.3436, 0.9616], ["O", 0.4244, 0.9262, 0.7287], ["Ca", 0.6722, 0.6798, 0.6436], ["O", 0.3768, 0.3947, 0.7237], ["Ca", 0.4219, 0.1831, 0.8825], ["O", 0.8188, 0.6214, 0.9609], ["O", 0.8382, 0.3115, 0.9207], ["Ca", 0.3615, 0.5308, 0.6425], ["O", 0.0369, 0.5183, 0.9614], ["Ca", 0.3556, 0.6572, 0.8224], ["Ca", 0.3658, 0.0243, 0.7677], ["Ca", 0.3682, 0.2202, 0.8164], ["O", 0.3286, 0.3418, 0.9072], ["O", 0.353, 0.1778, 0.6188], ["Hf", 0.9183, 0.1784, 0.9306], ["O", 0.4804, 0.965, 0.9618], ["Ca", 0.278, 0.8264, 0.9398], ["Hf", 0.5297, 0.3357, 0.6448], ["Ca", 0.5911, 0.114, 0.7063], ["O", 0.8034, 0.6257, 0.7979], ["O", 0.3695, 0.666, 0.9619], ["O", 0.597, 0.5273, 0.8492], ["O", 0.9837, 0.1485, 0.792], ["Ca", 0.2641, 0.507, 0.7092], ["O", 0.3169, 0.5696, 0.7555], ["Ca", 0.7953, 0.7259, 0.7553], ["Hf", 0.4597, 0.4969, 0.7603], ["Ca", 0.1999, 0.1442, 0.9416], ["O", 0.5302, 0.7992, 0.8569], ["O", 0.9445, 0.6132, 0.9088], ["O", 0.532, 0.1935, 0.7945], ["Hf", 0.1113, 0.4838, 0.7655], ["Hf", 0.412, 0.874, 0.8763], ["Ca", 0.7665, 0.2235, 0.8774], ["O", 0.0306, 0.0063, 0.6178], ["Ca", 0.7191, 0.3944, 0.7822], ["O", 0.8964, 0.4274, 0.8558], ["Ca", 0.7691, 0.9114, 0.8784], ["O", 0.8461, 0.1688, 0.6192], ["O", 0.1714, 0.3752, 0.6185], ["Ca", 0.6423, 0.8476, 0.7001], ["O", 0.0701, 0.3093, 0.7424], ["Ca", 0.5933, 0.5433, 0.7036], ["O", 0.7217, 0.0601, 0.6777], ["O", 0.4316, 0.9452, 0.6166], ["Ca", 0.2928, 0.9803, 0.6439], ["Ca", 0.1449, 0.153, 0.762], ["O", 0.5131, 0.4903, 0.6183], ["O", 0.8329, 0.8416, 0.8399], ["Ca", 0.8711, 0.8064, 0.9346], ["Ca", 0.945, 0.6633, 0.6509], ["O", 0.0735, 0.3471, 0.9064], ["Hf", 0.1609, 0.2812, 0.8768], ["O", 0.9674, 0.1708, 0.8578], ["O", 0.663, 0.7047, 0.9079], ["Ca", 0.7707, 0.5212, 0.8754], ["O", 0.8989, 0.0035, 0.7305], ["O", 0.3815, 0.9903, 0.9066], ["O", 0.6206, 0.3444, 0.9026], ["O", 0.929, 0.7298, 0.7197], ["O", 0.0894, 0.599, 0.7382], ["Ca", 0.6327, 0.0903, 0.6381], ["Ca", 0.9409, 0.202, 0.7012], ["Hf", 0.6898, 0.6718, 0.8214], ["Hf", 0.9881, 0.9213, 0.7023], ["O", 0.9924, 0.049, 0.9183], ["O", 0.7263, 0.0401, 0.9093], ["Ca", 0.5709, 0.825, 0.9375], ["Ca", 0.8989, 0.4775, 0.7134], ["O", 0.6372, 0.4851, 0.7494], ["Hf", 0.869, 0.4829, 0.9405], ["O", 0.1806, 0.0174, 0.728]]}, "definitions": "The barrier for holes is the channel's valence edge less the insulator's, and that for electrons is the insulator's conduction edge less the channel's. By our own rule, the glass's valence edge passes over one filled level for every 20 anions, which in oxides usually puts it 0.2 to 0.7 eV under the highest, and with nitrogen can put it further. Its conduction edge passes over up to as many empty levels that are spread over fewer than ten atoms.", "run_times": ["r²SCAN and HSE06 on the channel's crystal (4 atoms): 11 s on 16 vCPUs (Intel Xeon).", "melt, quench and vibrations of the glass with PET-MAD, 6 runs (110 atoms): 959 to 2,317 s each on 4 vCPUs (AMD EPYC, Intel Xeon).", "r²SCAN relaxation of the glass in the DFT code, 6 runs (110 atoms): 158 to 1,323 s each on 16 vCPUs (AMD EPYC, Intel Xeon).", "levels of the glass in the DFT code, once with HSE06 and twice with dielectric-dependent PBE0, 6 runs (110 atoms): 441 to 880 s each on 16 vCPUs (AMD EPYC, Intel Xeon).", "melt and quench of the insulator on the channel with PET-MAD, 10 runs (287 atoms): 629 to 2,311 s each on 16 vCPUs (AMD EPYC, Intel Xeon).", "r²SCAN relaxation of the stack in the DFT code, 10 runs (377 atoms): 457 to 1,131 s each on 16 vCPUs (AMD EPYC, Intel Xeon)."]}